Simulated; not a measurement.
{"formula": "Ti2CrCo", "space_group": "P4/mmm", "property": "magnetic moments under pressure", "method": {"name": "r²SCAN, from cells of slightly less and more volume with the shape and atoms relaxed, at 0 K", "program": "dft", "known_error": "In our tests of r²SCAN on three strongly magnetic metals, the net moment's fall with pressure was within 12% of the measured one in two of them, but three times too small in YFe₂, and in 29 crystals whose d ln m/d ln V was 1 or more, another meta-GGA found no magnetic order in half, and typically differed by a factor of two in the rest."}, "notes": ["The remaining notes are on the crystal's structure and ground state.", "r²SCAN puts the magnetic metals Cr, Fe and Co too low in energy beside many of their compounds, so one that has been made can seem unstable, most of all where that element is among its competing phases.", "r²SCAN can give a metal moments that are too large, or that the real one lacks, and can choose the wrong order."], "values": {"log_moment_slope_with_log_volume": 2.27, "hydrostatic_bulk_modulus_GPa": 143}, "structure": {"cell": {"a": 2.997, "c": 6.127}, "sites": [["Ti", "2g", 0, 0, 0.2559], ["Cr", "1c", 0.5, 0.5, 0], ["Co", "1d", 0.5, 0.5, 0.5]], "relaxed_in": "r²SCAN", "starting_structure": "a calculated one from the Alexandria database"}, "ground_state": {"method": "r²SCAN", "program": "dft", "energy_above_hull_meV_per_atom": 31, "magnetic_order": "ferrimagnetic"}, "notes_on_the_results": {"notes": ["With 2% less and more volume (steps of 0.02 in ln V), and the shape and atoms relaxed, in the same magnetic order, the pressure changes by +2.98 and −2.72 GPa, which is a bulk modulus of 143 GPa. Each 1% of volume changes a by 0.31% and c by 0.37%.", "The integral of the spin density's size, which is 0.97 μB per atom, changes by −4.53% when squeezed and by +4.56% when stretched, so d ln m/d ln V is 2.27. The net moment changes by −0.019 and +0.018 μB per formula unit."]}, "run_times": {"this_property": ["r²SCAN relaxation in a fixed cell, 5 runs (4 atoms, 3,872 k-points, spin-polarised): from 19 s (1 step) to 31 s (3 steps) on 16 vCPUs (Intel Xeon), summing to 2.0 min."]}}